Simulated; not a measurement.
{"formula": "Cs2PaF7", "space_group": "C2/c", "property": "surface energy and band edges", "of": {"face": "(2 0 -1)", "termination": "F, with F at 0.94 Å beneath it as cut"}, "method": {"name": "r²SCAN on a slab, with HSE06 for the band edges that are marked so", "program": "dft", "known_error": "In our tests on ten faces, ionisation energies were on average 0.4 eV off in HSE06 and 0.8 in r²SCAN, and up to 1.1 and 1.7 too low (MgO), and seven faces' affinities 0.3 and 0.4 eV off on average, and up to 0.9 and 1.2; the surface energy is untested."}, "notes": ["The cut isn't flat, but goes round some atoms.", "The cut breaks 21.9 Cs–F (2.97 to 3.37 Å) and 3.6 Pa–F (2.57 Å) bonds per nm², for the two new faces together.", "The slab is bare and stoichiometric. A learned potential (PET-OMat) chose its cut and starting positions, from which r²SCAN relaxed it, with its middle held. A reconstruction may have been missed.", "The remaining notes are on the crystal's structure and ground state.", "Few compounds of Pa have been made, so a missing competing phase is likelier than usual.", "Where empty 5f levels set the gap, that in r²SCAN can be far narrower than a hybrid functional's, and we haven't tested it against measurement.", "With spin–orbit coupling a gap in r²SCAN is usually too narrow, so it needn't be nearer the real one than the gap without."], "values": {"surface_energy_J_per_m2": 0.2, "ionisation_energy_eV": 8.63, "electron_affinity_eV": 4.02, "ionisation_energy_hse06_eV": 9.7, "electron_affinity_hse06_eV": 3.42, "gap_at_face_eV": 4.61, "tensile_surface_stress_averaged_over_directions_N_per_m": 0.3, "outer_atoms_move_out_from_slab_middle_A": {"F": -0.3}}, "structure": {"cell": {"a": 14.459, "b": 7.305, "c": 8.3, "beta": 122.63}, "sites": [["Cs", "8f", 0.1703, 0.0122, 0.1197], ["Pa", "4e", 0, 0.4693, 0.25], ["F", "4e", 0, 0.1653, 0.25], ["F", "8f", 0.0688, 0.3778, 0.0752], ["F", "8f", 0.1052, 0.3002, 0.7882], ["F", "8f", 0.1626, 0.38, 0.4725]], "relaxed_in": "r²SCAN", "starting_structure": "a measured one from the Crystallography Open Database", "slab": {"atoms": 60, "thickness_A": 20.2, "surface_cell": {"a": 7.3, "b": 8.35, "gamma": 64.1}}}, "ground_state": {"method": "r²SCAN", "program": "dft", "energy_above_hull_meV_per_atom": 0, "magnetic_order": "none"}, "notes_on_the_results": {"notes": ["The values leave out spin–orbit coupling, which takes the crystal's gap from 4.61 to 4.34 eV, and can move both band edges."]}, "run_times": {"this_property": ["The learned potential PET-OMat, first guess at the structure, which DFT may not use (20 atoms): 13 s on 4 vCPUs (AMD EPYC).", "The learned potential PET-OMat, screening and relaxations of candidate slabs, 4 runs: from 1.8 min (at most 128 atoms, 1 face) to 13 min (at most 128 atoms, 15 faces) on 16 vCPUs, summing to 23 min.", "r²SCAN relaxation in a fixed cell, 6 runs (6 k-points, cell with vacuum): from 26 s (40 atoms, 7 steps) to 86 s (100 atoms, 6 steps) on 16 vCPUs (AMD EPYC), summing to 4.4 min.", "r²SCAN single point, 7 runs (cell with vacuum): from 10 s (40 atoms, 4 k-points) to 46 s (100 atoms, 6 k-points) on 16 vCPUs (AMD EPYC), summing to 2.9 min.", "r²SCAN single point, 5 runs: from 21 s (20 atoms, 36 k-points) to 53 s (60 atoms, 2 k-points, cell with vacuum) on 4 vCPUs (AMD EPYC), summing to 2.6 min.", "r²SCAN single point with band energies, 3 runs (cell with vacuum): from 41 s (60 atoms, 9 k-points, bands at 20 k-points) to 83 s (100 atoms, 6 k-points, bands at 14 k-points) on 16 vCPUs (AMD EPYC), summing to 2.9 min.", "r²SCAN single point with band energies, 2 runs (20 atoms, bands at 1 k-point): 14 s (16 k-points) and 16 s (3×3×3 k-mesh) on 4 vCPUs (AMD EPYC).", "HSE06 single point with band energies (20 atoms, 16 k-points, bands at 3 k-points): 92 s on 16 vCPUs (AMD EPYC).", "HSE06 single point, 3 runs (cell with vacuum): from 8.2 min (40 atoms, 4 k-points) to 23 min (60 atoms, 2 k-points) on 16 vCPUs (AMD EPYC), summing to 41 min.", "Together these used 20 vCPU-hours.", "These runs were for 3 cuts of its faces together."]}}